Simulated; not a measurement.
{"formula": "NaLaBe2H8", "space_group": "P-3", "property": "band gap", "method": {"name": "HSE06, without phonons or spin–orbit coupling, but for the values that name the coupling", "program": "dft", "known_error": "In our tests on crystals other than halides to which it gave 4 to 6 eV, HSE06 missed 14 measured band gaps by 0.4 eV on average, nearly always too narrow, and 28 edges of absorption by as much, either way."}, "notes": ["HSE06's band edges were sought on its k-mesh, at points where the ground state's bands lie at or near their edges, and where its own levels pointed to a narrower gap. So a place that symmetry doesn't fix is usually taken from those bands, and is only rough.", "Coordinates of k are in the reciprocal axes of the conventional cell."], "structure": {"cell": {"a": 4.569, "c": 7.316}, "sites": [["Na", "1a", 0, 0, 0], ["La", "1b", 0, 0, 0.5], ["Be", "2d", "1/3", "2/3", 0.2793], ["H", "2d", "1/3", "2/3", 0.4818], ["H", "6g", 0.0704, 0.3404, 0.2341]], "relaxed_in": "r²SCAN", "starting_structure": "a calculated one from the Alexandria database"}, "values": {"band_gap_eV": 4.47, "gap_type": "indirect", "valence_top_at": "near k = (0.15, 0.11, 0.41)", "conduction_bottom_at": "A", "least_direct_gap_eV": 4.53, "least_direct_gap_at": "A", "band_gap_with_spin_orbit_eV": 4.43}, "ground_state": {"method": "r²SCAN", "program": "dft", "energy_above_hull_meV_per_atom": 1, "band_gap_eV": 3.9, "magnetic_order": "none"}, "notes_on_the_results": {"notes": ["The gap with spin–orbit coupling is HSE06's, less the 0.04 eV that the coupling takes from the gap in r²SCAN on this structure."]}, "run_times": {"this_property": ["HSE06 single point with band energies (12 atoms, 48 k-points, bands at 6 k-points): 9 s on 16 vCPUs (AMD EPYC).", "r²SCAN+SOC single point with band energies (12 atoms, 81 k-points, with a search for the band edges over many further k-points): 7 s on 16 vCPUs (AMD EPYC).", "Together these used 4.3 vCPU-minutes.", "Of these, the runs added for a study of the band edges with spin–orbit coupling (methods run: r²SCAN+SOC) used 1.9 vCPU-minutes.", "A calculation may also rest on runs that weren't added for it."]}}